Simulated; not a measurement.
{"material": "Al0.75Sc0.25N with Zn on 8.33% of the cation sites and Zr on 8.33% of the cation sites, stress-free", "wanted": "its permittivity, stiffness and piezoelectric constants", "series": ["Wurtzites with 4 Zn on cation sites and 4 Zr on cation sites, in a cell of 48 formula units, stress-free: the host changes", "Al0.75Sc0.25N with 4 X on cation sites and 4 Zr on cation sites, in a cell of 48 formula units, stress-free: the element X changes", "Al0.75Sc0.25N with 4 Zn on cation sites and 4 X on cation sites, in a cell of 48 formula units, stress-free: the element X changes", "Al0.75Sc0.25N with n Zn on cation sites and n Zr on cation sites, in a cell of 48 formula units, stress-free: the number n changes"], "method": "Plane-wave PAW DFT in our DFT code, at 0 K, in a neutral periodic cell of 48 formula units, Al28Sc12Zr4Zn4N48, with a smooth cutoff centred at 570 eV (510 in HSE06). Structures were searched with the learned potential PET-MAD, and relaxed on the forces of r²SCAN+rVV10. The cations are in one fixed quasi-random arrangement. The cell's a and c are relaxed, and it keeps its hexagonal shape. Values in r²SCAN, PBEsol, LDA and HSE06 are each relaxed again in that functional, on its own lattice. Gaps are between the last filled and the first empty level on four k-points that include Γ, after a search for lower electronic states. Optical permittivities and Born charges are by perturbation theory, on k-points that our DFT code refines. The ions' harmonic response, the stiffness and the Berry phases are by finite differences on the k-point (¼, ¼, ¼), and in HSE06 on those four points.", "definitions": "Permittivities are relative and at fixed strain, stiffnesses are at fixed field, and piezoelectric constants are the proper ones. All are those of one domain, with no part from moving walls, hopping defects or a change of phase. Axis 3 is c, from a cation to the anion that it bonds along c, and the tensors are averaged about it. d33f = e33/C33 and e31f = e31 − e33·C13/C33 are a clamped film's, kt² = e33²/(e33² + ε₀·ε33·C33), and the sound speed is the longitudinal one at open circuit. The effective polar frequency is that at which one vibration with all the Born charges' strength would give the ions' part of the permittivity. The shifts are means along axis 3, for a field or a strain along it, and linearity is tested only there. Coordinations are Hoppe's effective ones.", "known_errors": ["Mean errors of r²SCAN+rVV10 against measurements at room temperature, with marks that were set beforehand: undoped wurtzites' stiffness, 5% on 15 values (mark 10%); undoped wurtzites' piezoelectric constants, 17% on 6 values (mark 20%); undoped wurtzites' static permittivity, 8% on 5 values (mark 15%); AlScN's stiffness, 5% on 14 values (mark 10%) and 8% on 6 changes with doping (mark 50%); AlScN's piezoelectric constants e, 10% on 11 values (mark 20%) and 22% on 2 changes with doping (mark 50%); AlScN's piezoelectric constants d, 13% on 7 values (mark 30%); d33 in wurtzite alloys other than AlScN, 57% on 4 values (mark 30%), which misses; their gain in d33, 37% on 6 changes with doping (mark 50%); AlN alloys' coupling, 36% on 7 values (mark 30%) and 65% on 2 changes with doping (mark 50%), which misses; AlN alloys' sound speed, 6% on 5 values (mark 7%) and 20% on 3 changes with doping (mark 50%); AlN alloys' static permittivity, 19% on 8 values (mark 20%); wurtzites' optical permittivity, 12% on 11 values (mark 10%) and 37% on 5 changes with doping (mark 50%), which misses.", "For AlN and its alloys alone, the sizes were off by these amounts: static permittivity −35 to +15% (9 values); constants e −13 to +24% (14 values); constants d −22 to +28% (9 values); coupling −4 to +94% (7 values); stiffness −16 to +14% (19 values); optical permittivity −6 to −3% (3 values).", "Most alloys' measured values are films' or resonators', and laboratories differ by up to about half, so that error may not all be the method's. Strained films, GaN's piezoelectric constants and hosts other than AlN, GaN and ZnO weren't checked against measurements.", "Against denser k-meshes, in three alloys, the semilocal permittivities, stiffnesses and e33 moved by 0.2% at most, and the shears' e by under 2%.", "In 8 polar cells VASP, along our DFT code's patterns of shifts, differed on average by 12.6% in the ions' part of ε33, 1.2% in e33 and 0.3% in C33.", "In 12 nitride alloys, the standard deviation between two or three quasi-random arrangements was 0 to 8% in e33, 1 to 12% in d33f and 0 to 5% in ε33."], "phases": {"wurtzite": {"static_permittivity_33": {"r²SCAN+rVV10": 14.34, "r²SCAN": 14.33, "PBEsol": 15.59, "LDA": 15.4, "HSE06": 14.21}, "static_permittivity_11": {"r²SCAN+rVV10": 10.06, "r²SCAN": 10.12, "PBEsol": 10.65, "LDA": 10.44, "HSE06": 9.83}, "optical_permittivity_33": {"r²SCAN+rVV10": 5.56, "r²SCAN": 5.53, "PBEsol": 6.14, "LDA": 6.08, "HSE06": 5.23}, "optical_permittivity_11": {"r²SCAN+rVV10": 5.28, "r²SCAN": 5.25, "PBEsol": 5.77, "LDA": 5.73, "HSE06": 4.98}, "e33_C_per_m2": {"r²SCAN+rVV10": 2.6, "r²SCAN": 2.49, "PBEsol": 2.83, "LDA": 2.99, "HSE06": 2.62}, "e31_C_per_m2": {"r²SCAN+rVV10": -0.72, "r²SCAN": -0.68, "PBEsol": -0.75, "LDA": -0.8, "HSE06": -0.69}, "e15_C_per_m2": {"r²SCAN+rVV10": -0.29, "r²SCAN": -0.27, "PBEsol": -0.28, "LDA": -0.3, "HSE06": -0.27}, "d33_pm_per_V": {"r²SCAN+rVV10": 24.0, "r²SCAN": 21.9, "PBEsol": 32.9, "LDA": 35.9, "HSE06": 24.3}, "d31_pm_per_V": {"r²SCAN+rVV10": -8.8, "r²SCAN": -8.0, "PBEsol": -11.9, "LDA": -12.9, "HSE06": -8.8}, "d15_pm_per_V": {"r²SCAN+rVV10": -3.1, "r²SCAN": -2.9, "PBEsol": -3.2, "LDA": -3.3, "HSE06": -2.8}, "d33f_pm_per_V": {"r²SCAN+rVV10": 12.61, "r²SCAN": 11.91, "PBEsol": 15.66, "LDA": 16.25, "HSE06": 12.91}, "e31f_C_per_m2": {"r²SCAN+rVV10": -2.39, "r²SCAN": -2.22, "PBEsol": -2.8, "LDA": -3.07, "HSE06": -2.39}, "thickness_coupling_kt2_percent": {"r²SCAN+rVV10": 20.5, "r²SCAN": 19.0, "PBEsol": 24.3, "LDA": 26.3, "HSE06": 21.2}, "C33_GPa": {"r²SCAN+rVV10": 206, "r²SCAN": 209, "PBEsol": 181, "LDA": 184, "HSE06": 203}, "C11_GPa": {"r²SCAN+rVV10": 296, "r²SCAN": 294, "PBEsol": 281, "LDA": 295, "HSE06": 298}, "C12_GPa": {"r²SCAN+rVV10": 147, "r²SCAN": 143, "PBEsol": 145, "LDA": 156, "HSE06": 145}, "C13_GPa": {"r²SCAN+rVV10": 133, "r²SCAN": 130, "PBEsol": 131, "LDA": 140, "HSE06": 132}, "C44_GPa": {"r²SCAN+rVV10": 93, "r²SCAN": 93, "PBEsol": 88, "LDA": 92, "HSE06": 96}, "sound_speed_along_c_km_per_s": {"r²SCAN+rVV10": 8.24, "r²SCAN": 8.24, "PBEsol": 7.9, "LDA": 7.98, "HSE06": 8.22}, "gap_eV": {"r²SCAN+rVV10": 2.34, "r²SCAN": 2.37, "PBEsol": 2.03, "LDA": 1.99, "HSE06": 3.27}, "lattice_constants_A": {"r²SCAN+rVV10": [3.287, 5.018], "r²SCAN": [3.29, 5.037], "PBEsol": [3.293, 4.993], "LDA": [3.27, 4.938], "HSE06": [3.29, 5.015]}, "what_explains_them_in_r²SCAN+rVV10": {"c_over_a": 1.527, "mean_u": 0.3956, "least_and_most_buckling_of_a_column_A": [0.34, 0.65], "volume_per_cation_site_A3": 23.48, "density_g_per_cm3": 3.822, "by_element": {"Al": {"coordination": 3.9, "bond_A": 1.903, "bader_charge_e": 2.49, "born_charge_11_33_e": [2.65, 2.78], "shift_against_N_pm_per_MV_per_cm": 0.3, "shift_against_N_pm_per_percent_of_strain": 1.14}, "Zr": {"coordination": 4.0, "bond_A": 2.059, "bader_charge_e": 2.29, "born_charge_11_33_e": [3.85, 4.33], "shift_against_N_pm_per_MV_per_cm": 0.47, "shift_against_N_pm_per_percent_of_strain": 1.95}, "Sc": {"coordination": 4.0, "bond_A": 2.084, "bader_charge_e": 1.89, "born_charge_11_33_e": [3.05, 3.34], "shift_against_N_pm_per_MV_per_cm": 0.49, "shift_against_N_pm_per_percent_of_strain": 2.3}, "Zn": {"coordination": 3.9, "bond_A": 2.051, "bader_charge_e": 1.09, "born_charge_11_33_e": [1.9, 1.99], "shift_against_N_pm_per_MV_per_cm": 0.36, "shift_against_N_pm_per_percent_of_strain": 1.13}, "N": {"coordination": 3.8, "bond_A": 1.955, "bader_charge_e": -2.21, "born_charge_11_33_e": [-2.79, -2.98]}}, "largest_shear_stress_that_the_held_shape_leaves_GPa": 0.4, "effective_polar_frequency_11_33_per_cm": [588, 463], "ions'_part_of_the_permittivity_33": {"linear": 8.78, "between fields of ±1 MV/cm": 8.76}, "with_the_ions_clamped": {"e33_C_per_m2": -0.57, "C33_GPa": 361}, "ions'_part_of_e33_C_per_m2": {"linear": 3.17, "between strains of ±0.5%": 3.18}}}}, "changes": {"from": "AlN with Sc on 25% of the cation sites, stress-free", "the wurtzite phase's static permittivity along c": {"r²SCAN+rVV10": 2.37, "r²SCAN": 2.35, "PBEsol": 2.79, "LDA": 2.82, "HSE06": 2.35, "methods_agree_on_the_sign": "yes"}, "the wurtzite phase's e33, in C/m²": {"r²SCAN+rVV10": 0.35, "r²SCAN": 0.32, "PBEsol": 0.47, "LDA": 0.5, "HSE06": 0.35, "methods_agree_on_the_sign": "yes"}, "the wurtzite phase's d33 with its plane clamped, in pm/V": {"r²SCAN+rVV10": 3.55, "r²SCAN": 3.25, "PBEsol": 5.11, "LDA": 5.41, "HSE06": 3.71, "methods_agree_on_the_sign": "yes"}, "the wurtzite phase's thickness coupling kt², in %": {"r²SCAN+rVV10": 4.4, "r²SCAN": 4.0, "PBEsol": 6.3, "LDA": 6.8, "HSE06": 4.6, "methods_agree_on_the_sign": "yes"}, "the wurtzite phase's C33, in GPa": {"r²SCAN+rVV10": -42, "r²SCAN": -42, "PBEsol": -43, "LDA": -46, "HSE06": -43, "methods_agree_on_the_sign": "yes"}}, "r²SCAN+rVV10_structure_of_the_wurtzite_phase": {"cell_A": [[9.861, 0.0, 0.0], [0.0, 11.386, 0.0], [0.0, 0.0, 10.037]], "fractional_positions": {"Al": "0.0005 0.0008 0.0030; 0.1620 0.2477 0.0142; 0.9914 0.1575 0.2476; 0.1630 0.4172 0.2464; 0.9891 0.9942 0.5009; 0.9945 0.1565 0.7567; 0.9983 0.5020 0.0100; 0.1565 0.9215 0.2586; 0.9945 0.5083 0.4955; 0.1555 0.7553 0.5048; 0.9960 0.6751 0.7493; 0.1593 0.9206 0.7484; 0.3393 0.1683 0.2566; 0.5036 0.4074 0.2597; 0.5141 0.2469 0.5011; 0.3378 0.4988 0.0177; 0.5009 0.7511 0.0043; 0.5095 0.9209 0.2550; 0.5034 0.7543 0.4989; 0.5006 0.9195 0.7519; 0.8389 0.2434 0.0053; 0.6683 0.1599 0.2566; 0.8281 0.2420 0.4986; 0.6735 0.1569 0.7500; 0.8374 0.7520 0.0021; 0.8348 0.9198 0.2519; 0.6703 0.4965 0.4931; 0.8409 0.9201 0.7532", "Zr": "0.1559 0.2477 0.4814; 0.1644 0.4184 0.7568; 0.8363 0.4076 0.7479; 0.6736 0.6755 0.7411", "Sc": "0.1544 0.7525 0.9939; 0.3274 0.9979 0.0083; 0.5047 0.2530 0.0009; 0.3378 0.9902 0.4834; 0.3320 0.1600 0.7428; 0.5008 0.4130 0.7432; 0.3298 0.6783 0.2430; 0.3347 0.5063 0.4772; 0.3319 0.6759 0.7451; 0.6726 0.9951 0.9866; 0.8353 0.4112 0.2453; 0.6714 0.6719 0.2507", "Zn": "0.0002 0.6749 0.2560; 0.6737 0.9974 0.5052; 0.6635 0.5040 0.0062; 0.8377 0.7548 0.4938", "N": "0.0011 0.0022 0.1913; 0.1633 0.2462 0.2113; 0.9824 0.1561 0.4371; 0.1495 0.4222 0.4401; 0.9989 0.0025 0.6919; 0.1459 0.2461 0.6910; 0.0023 0.1668 0.9477; 0.1683 0.4161 0.9645; 0.0107 0.4992 0.1930; 0.1646 0.7705 0.1930; 0.0089 0.6634 0.4555; 0.1477 0.9147 0.4468; 0.9999 0.5130 0.6900; 0.1523 0.7595 0.7018; 0.9827 0.6539 0.9368; 0.1541 0.9269 0.9352; 0.3321 0.0040 0.2242; 0.5022 0.2455 0.2087; 0.3452 0.1765 0.4509; 0.5131 0.4082 0.4525; 0.3314 0.9864 0.6977; 0.5158 0.2371 0.6930; 0.3200 0.1741 0.9508; 0.4886 0.4242 0.9461; 0.3355 0.4860 0.2132; 0.5017 0.7666 0.1897; 0.3296 0.6873 0.4592; 0.5119 0.9066 0.4393; 0.3282 0.5008 0.6859; 0.5028 0.7651 0.6885; 0.3403 0.6592 0.9621; 0.4926 0.9058 0.9389; 0.6672 0.0024 0.1968; 0.8322 0.2330 0.1921; 0.6693 0.1725 0.4430; 0.8376 0.4119 0.4627; 0.6700 0.9949 0.7202; 0.8364 0.2315 0.6892; 0.6830 0.1740 0.9363; 0.8485 0.4063 0.9544; 0.6553 0.4928 0.2076; 0.8378 0.7646 0.1866; 0.6555 0.6583 0.4621; 0.8391 0.9206 0.4366; 0.6727 0.4981 0.6860; 0.8454 0.7628 0.7017; 0.6675 0.6797 0.9502; 0.8534 0.9113 0.9413"}}, "run_times": ["one phase's search with PET-MAD, and its r²SCAN+rVV10 relaxations in our DFT code, 2 runs (96 atoms): 138 to 200 s each on 8 vCPUs (AMD EPYC, Intel Xeon).", "r²SCAN+rVV10 relaxations and responses to fields and strains, for 1 phase, in our DFT code (96 atoms): 604 s on 16 vCPUs (AMD EPYC).", "the phases relaxed again in r²SCAN, in our DFT code, with steps from PET-MAD (96 atoms): 45 s on 8 vCPUs (Intel Xeon).", "r²SCAN relaxations and responses to fields and strains, for 1 phase, in our DFT code (96 atoms): 804 s on 16 vCPUs (Intel Xeon).", "the phases relaxed again in PBEsol, in our DFT code, with steps from PET-MAD (96 atoms): 45 s on 8 vCPUs (Intel Xeon).", "PBEsol relaxations and responses to fields and strains, for 1 phase, in our DFT code (96 atoms): 588 s on 16 vCPUs (Intel Xeon 6975P-C).", "the phases relaxed again in LDA, in our DFT code, with steps from PET-MAD (96 atoms): 108 s on 8 vCPUs (Intel Xeon).", "LDA relaxations and responses to fields and strains, for 1 phase, in our DFT code (96 atoms): 480 s on 16 vCPUs (Intel Xeon).", "HSE06 relaxations and responses to fields and strains, for 1 phase, in our DFT code (96 atoms): 155 s on one H100."]}